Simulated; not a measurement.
{"formula": "ScHfAu", "space_group": "P4mm", "property": "electric field gradients and quadrupole couplings", "method": {"name": "r²SCAN", "program": "dft", "known_error": "These runs use the DFT code's usual PAW data, as the ground state did."}, "notes": ["The gradients are for atoms at rest. Vzz is the tensor's principal value of largest size. A coupling is the size of eQVzz/h, for the isotope's tabulated quadrupole moment Q (Stone, IAEA, INDC(NDS)-0833, 2021). A site's number counts its element's sites in the structure's order.", "Spin–orbit coupling is left out, which can move the gradients at and beside Hf and Au. In our tests it moved some heavy elements' by next to nothing, and Bi's in Bi₂Se₃ by over half.", "The gradients are those of the magnetic state, whose order, uneven filling of the orbitals or slight distortion can give a site a gradient or an asymmetry that the structure's symmetry forbids. Where it makes a site's atoms differ, the largest is given. An NQR line leaves out the hyperfine field of that order, which would split it."], "caution": "Some of these results are doubtful; see the notes after them.", "structure": {"cell": {"a": 3.303, "c": 11.324}, "sites": [["Sc", "1a", 0, 0, 0], ["Sc", "1a", 0, 0, 0.3073], ["Hf", "1a", 0, 0, 0.6217], ["Hf", "1b", 0.5, 0.5, 0.7996], ["Au", "1b", 0.5, 0.5, 0.1515], ["Au", "1b", 0.5, 0.5, 0.4675]], "relaxed_in": "r²SCAN", "starting_structure": "a calculated one from the Alexandria database"}, "values": {"sites": {"Sc1": {"Vzz_1e21_V_per_m2": 0.11, "asymmetry": 0.0, "isotope": "45Sc", "quadrupole_coupling_size_MHz": 0.59, "highest_NQR_line_MHz": 0.126}, "Sc2": {"Vzz_1e21_V_per_m2": -0.21, "asymmetry": 0.0, "isotope": "45Sc", "quadrupole_coupling_size_MHz": 1.14, "highest_NQR_line_MHz": 0.244}, "Hf1": {"Vzz_1e21_V_per_m2": 3.94, "asymmetry": 0.0, "isotope": "177Hf", "quadrupole_coupling_size_MHz": 321, "highest_NQR_line_MHz": 68.9}, "Hf2": {"Vzz_1e21_V_per_m2": 8.63, "asymmetry": 0.0, "isotope": "177Hf", "quadrupole_coupling_size_MHz": 704, "highest_NQR_line_MHz": 151}, "Au1": {"Vzz_1e21_V_per_m2": -3.17, "asymmetry": 0.0, "Vzz_axis": "along c", "isotope": "197Au", "quadrupole_coupling_size_MHz": 41.9, "highest_NQR_line_MHz": 20.9}, "Au2": {"Vzz_1e21_V_per_m2": -12.1, "asymmetry": 0.0, "Vzz_axis": "along c", "isotope": "197Au", "quadrupole_coupling_size_MHz": 160, "highest_NQR_line_MHz": 79.9}}}, "ground_state": {"method": "r²SCAN", "program": "dft", "energy_above_hull_meV_per_atom": 78, "magnetic_order": "antiferromagnetic", "kind_of_order_is_decided_in_this_method": false}, "notes_on_the_results": {"notes": ["At Au1, a coarser mesh of k-points changes the gradient by 9%.", "By Löwdin's projections in the DFT code, Au1's d orbitals hold 9.60 electrons, and dxy + dx²−y² − (dxz + dyz)/2 − dz² is +0.01, with z along the axis of Vzz; Au2's d orbitals hold 9.55 electrons, and dxy + dx²−y² − (dxz + dyz)/2 − dz² is +0.01, with z along the axis of Vzz. These counts move charge from anions to cations, so they compare only between sites with like neighbours, and to about 0.03 electron. A positive imbalance makes Vzz more positive, but uneven p orbitals, which aren't counted, often outweigh it.", "The gradient at Au1 and Au2 is less sure than the known error says. Those of linear gold(I) were 11 to 38% too small, and those of square-planar gold(III) up to 1.9 mm/s off, most of all where the measured one is near zero.", "At Sc1, Sc2, Hf1 and Hf2, a coarser mesh of k-points may change the gradient by up to a quarter, or by 0.04 × 10²¹ V/m² where it is small.", "The remaining notes are on the crystal's structure and ground state.", "The magnetic order is undecided, since the lowest states are too close to rank with confidence. DFT often gives a metal weak moments that the real one lacks, so this one's may not be real."]}, "run_times": {"this_property": ["r²SCAN single point with electric field gradients (12 atoms, 784 k-points, spin-polarised): 5.2 min on 16 vCPUs (Intel Xeon).", "r²SCAN single point with electric field gradients on a coarser k-mesh as a check (12 atoms, 484 k-points, spin-polarised): 13 min on 4 vCPUs (Intel Xeon).", "r²SCAN single point (12 atoms, 484 k-points, spin-polarised): 2.5 min on 16 vCPUs (AMD EPYC).", "Together these used 2.9 vCPU-hours."]}}